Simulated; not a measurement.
{"formula": "ZnIn2CrO6", "space_group": "P1", "property": "magnetocrystalline anisotropy and orbital moments", "method": {"name": "r²SCAN with spin–orbit coupling, in the projected form, by second variation", "program": "dft", "known_error": "Our tests hardly cover such a crystal, and so don't give its error. r²SCAN has no unique form for spins that can tilt. On 60 random magnets with small cells, in the DFT code but with older PAW data and coarser k-meshes, the spin–orbit part in its multicollinear form, which we trust less, differed from the projected form's by a median of 21%, and had the other sign for 6. In the projected form, second variation came within 10% of self-consistent runs for 56 of the 58 of those that had both."}, "notes": ["The anisotropy is for 0 K, and includes the dipolar energy. We haven't tested the orbital moments against measurements.", "An element's sites are numbered as they come in the structure.", "The remaining notes are on the crystal's structure and ground state.", "r²SCAN+U can choose the wrong magnetic order, or give one to a crystal that really has none."], "caution": "Some of these results are doubtful; see the notes after them.", "values": {"anisotropy_constant_MJ_per_m3": 0.053, "anisotropy_energy_meV_per_magnetic_atom": 0.037, "easy_axis": "[1 −0.95 0.15]", "hard_axis": "[−0.64 −0.20 1]", "direction_is_clear_of_the_known_error": false, "spin_magnetisation_T": 0.21, "orbital_moments_μB": {"spins along [1 −0.95 0.15]": {"Cr": -0.038}, "spins along [0.77 1 0.66]": {"Cr": -0.034}}}, "structure": {"cell": {"a": 5.222, "b": 5.298, "c": 5.549, "alpha": 117.96, "beta": 90.87, "gamma": 119.04}, "sites": [["Zn", "1a", 0, 0, 0], ["In", "1a", 0.2329, 0.4644, 0.6732], ["In", "1a", 0.7437, 0.4678, 0.185], ["Cr", "1a", 0.5258, 0.0393, 0.549], ["O", "1a", 0.1799, 0.9579, 0.3493], ["O", "1a", 0.3216, 0.9576, 0.8336], ["O", "1a", 0.4456, 0.6095, 0.37], ["O", "1a", 0.6406, 0.5238, 0.8294], ["O", "1a", 0.803, 0.2002, 0.3424], ["O", "1a", 0.9044, 0.2229, 0.8379]], "relaxed_in": "r²SCAN+U (U = 1 eV on Cr)", "starting_structure": "a calculated one from the Alexandria database"}, "ground_state": {"method": "r²SCAN+U", "program": "dft", "energy_above_hull_meV_per_atom": 93, "magnetic_order": "ferromagnetic"}, "notes_on_the_results": {"notes": ["These values may be far off, even in sign, since it is an insulator whose Cr has 2 of one spin's d orbitals, and none of the other's, over 80% full.", "Spin–orbit coupling is added to the collinear state by second variation. In r²SCAN the spin moments within atomic spheres are Cr 1.65, O3 −0.05, O6 −0.03 μB. This calculation leaves out the U, so its moments and gap differ from the ground state's. Without spin–orbit coupling, and on a rough k-mesh, the gap is about 0.7 eV.", "The easiest direction comes out as [1 −0.95 0.15]. Spins along [0.77 1 0.66] cost 0.0372 meV per magnetic atom more, and along [−0.64 −0.20 1], the hardest, 0.2517. The barrier between the first two is K = 0.053 MJ/m³, to within about 0.009 from the k-points and their smearing. K is less than semilocal functionals usually miss by in an insulator, so which direction is easier isn't settled.", "In meV per magnetic atom, the energy along [0.77 1 0.66] less that along [1 −0.95 0.15] is made of +0.0372 from spin–orbit coupling in second variation and +0.0000 from the dipolar fields between the atoms (without a sample's shape). Half the change in each element's spin–orbit energy is Zn +0.0018, In +0.0012, Cr +0.0308, O +0.0035. That splits what two elements cause together equally between them, and would add up to the first part if second order were exact.", "Orbital moments are means over a site's atoms, projected on orthogonalised (Löwdin) atomic orbitals, in second variation, and positive where parallel to the atom's spin.", "The anisotropy field 2|K|/M would be 0.64 T and the hardness 1.25, but no field, magnetic hardness or energy product is given as a value, since K's sign isn't settled.", "The dipolar part is summed over the spin density of the run without spin–orbit coupling. It leaves out each atom's field on itself, taking an atom to be all the points that lie nearest to it. With touching spheres as the atoms, it would be −0.0011 meV per magnetic atom, in place of +0.0000.", "In its projected form, r²SCAN sees the spin density only along the direction that is being tested, so a tilt of the spins away from that direction has no exchange field.", "The finest k-mesh has 1,000 points, with a smearing of 0.05 eV. The directions are compared by their free energies at that smearing. The PAW data and the cutoff, of 594 eV, are the defaults of the DFT code.", "The remaining notes are on the crystal's structure and ground state.", "In our tests on oxides of tetravalent or pentavalent Cr, so narrow a gap in r²SCAN with a U was typically a quarter of HSE06's. So it may be several times too narrow, though the only one that we could set against measurement was too wide."]}, "run_times": {"this_property": ["r²SCAN single point (10 atoms, 5×5×5 k-mesh, spin-polarised): 75 s on 4 vCPUs (Intel Xeon).", "NumPy and SciPy, dipolar sum over the spin density: 10 s on 4 vCPUs (Intel Xeon).", "r²SCAN single point with force-theorem magnetic anisotropy, continued from the converged state (10 atoms, 5×5×5 k-mesh, 10×10×10 k-mesh for the non-self-consistent bands, spin-polarised): 10 min on 4 vCPUs (Intel Xeon).", "Together these used 46 vCPU-minutes."]}}